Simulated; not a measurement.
{"formula": "YZnAlGe2", "space_group": "P3m1", "property": "electric field gradients and quadrupole couplings", "method": {"name": "r²SCAN", "program": "dft", "known_error": "In our tests on 74 crystals, 83 quadrupole couplings of various elements lay typically 10% from the measured ones, and within 25% four times in five, though small ones can be far off."}, "notes": ["The gradients are for atoms at rest. Vzz is the tensor's principal value of largest size. A coupling is the size of eQVzz/h, for the isotope's tabulated quadrupole moment Q (Stone, IAEA, INDC(NDS)-0833, 2021). A site's number counts its element's sites in the structure's order."], "values": {"sites": {"Y": {"Vzz_1e21_V_per_m2": 0.61, "asymmetry": 0.0}, "Zn": {"Vzz_1e21_V_per_m2": 2.23, "asymmetry": 0.0, "isotope": "67Zn", "quadrupole_coupling_size_MHz": 6.59, "highest_NQR_line_MHz": 1.98}, "Al": {"Vzz_1e21_V_per_m2": -0.54, "asymmetry": 0.0, "Vzz_axis": "along c (towards a neighbouring Ge)", "isotope": "27Al", "quadrupole_coupling_size_MHz": 1.92, "highest_NQR_line_MHz": 0.577}, "Ge1": {"Vzz_1e21_V_per_m2": 0.55, "asymmetry": 0.0, "isotope": "73Ge", "quadrupole_coupling_size_MHz": 2.59, "highest_NQR_line_MHz": 0.432}, "Ge2": {"Vzz_1e21_V_per_m2": 0.0}}}, "structure": {"cell": {"a": 4.16, "c": 6.822}, "sites": [["Y", "1a", 0, 0, 0], ["Zn", "1b", "1/3", "2/3", 0.3469], ["Al", "1c", "2/3", "1/3", 0.6173], ["Ge", "1b", "1/3", "2/3", 0.7403], ["Ge", "1c", "2/3", "1/3", 0.2455]], "relaxed_in": "r²SCAN", "starting_structure": "a calculated one, made by putting other elements into a structure from the Materials Project or the Crystallography Open Database and relaxing it with the learned potential PET-OMat"}, "ground_state": {"method": "r²SCAN", "program": "dft", "energy_above_hull_meV_per_atom": 0, "magnetic_order": "none"}, "notes_on_the_results": {"notes": ["By Löwdin's projections, Al's p orbital along the axis of Vzz holds 0.71 electrons, and the two across it 0.65 each on average. These counts move charge from anions to cations, so they compare only between sites with like neighbours, and to about 0.03 electron. In our tests an imbalance of under 0.2 electron followed the gradient poorly.", "At Ge2, Vzz is under 0.005 in size, and is counted as zero.", "At Y, Zn and Ge1, a coarser mesh of k-points may change the gradient by up to a quarter, or by 0.04 × 10²¹ V/m² where it is small."]}, "run_times": {"this_property": ["r²SCAN single point with electric field gradients (5 atoms, 4,356 k-points): 18 s on 16 vCPUs (AMD EPYC).", "r²SCAN single point with electric field gradients (5 atoms, 2,250 k-points): 22 s on 4 vCPUs (AMD EPYC).", "r²SCAN single point (5 atoms, 1,125 k-points): 19 s on 4 vCPUs (AMD EPYC).", "Together these used 7.5 vCPU-minutes."]}}